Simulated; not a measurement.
{"material": "amorphous Sc₀.₈Nd₀.₂O₁.₂₉N₀.₁₄ on 4H-SiC", "family": "amorphous insulators on GaN and silicon carbide", "design": {"channel": "4H-SiC", "host": "Sc", "guest": "Nd", "share": 0.2, "nitrogen": 0.1}, "what": "one cell of amorphous Sc₀.₈Nd₀.₂O₁.₂₉N₀.₁₄", "formula": "Nd9Sc35N6O57", "method": "Quenched from the melt with the learned potential PET-MAD, which also gave the vibrations, and relaxed with its cell in r²SCAN (our DFT code). The gap with vibrations is from one snapshot, so its difference from the gap at rest is noisy. A gap is at Γ. It passes over one filled level for every 20 anions, and up to as many empty ones that are spread over fewer than ten atoms. The optical permittivity is from r²SCAN in VASP.", "check_against_measurements": {"summary": "Barriers for holes were compared with 18 photoemission values from three groups, mostly of simple oxides on GaN. A change of insulator within one group's values was 0.63 eV off, against 1.03 eV for predicting no change, but among the metal oxides alone it was hardly better than predicting no change. Barriers for electrons failed the same check (1.6 eV off, no better than no change), and oxynitrides, the interface's own dipole and the other properties are unchecked.", "properties": {"barrier for holes": {"bar": "missed, with an error in a change of 0.63 eV, where 0.5 was allowed and predicting no change gives 1.03", "least_change_taken_as_resolved": "0.65 eV"}}, "failed": {"barrier for electrons": "an error in a change of 1.63 eV, against a bar of 0.50 and 1.60 for predicting no change"}}, "known_limit": "Against 12 measured cases on GaN and SiC, ten of this method's conduction edges were within about 0.8 eV, as often high as low. MgO's was about 3 eV too low, and that of an oxide of Al and Ti 1.5 eV too high. So a change in the barrier for electrons between insulators was no better than predicting none. Where our DFT code holds a lanthanide's 4f shell in the core, it uses pslibrary's PAW files with an added f projector. That projector was set by agreement with VASP, so a repeat in VASP isn't wholly independent.", "caveats": ["The learned potential treated Nd as La. DFT has Nd with its 4f shell in the core, so the edges leave out any 4f levels.", "By our own rule, a cell is partly crystallised if its cations' strongest Bragg peak is over half a perfect crystal's. Glassy ones have 0.15 to 0.4 of it, and some lie between.", "The hybrid's gaps of these glasses can miss those of real films by about 2 eV either way. Silica's is 9.9 eV against a measured 8.9 (Afanas'ev and Stesmans, 2000), and MgO's barriers on GaN are 2.3 eV for holes and 0.1 for electrons, against a measured 1.2 and 2.8 (Supardan and colleagues, 2019)."], "quench_ps": 14.4, "partly_crystallised": false, "gap_ev": {"r2scan": 3.196, "hse06": 4.039, "dielectric_dependent_pbe0": 4.67, "dielectric_dependent_pbe0_with_vibrations": 4.467}, "cations": {"Nd": {"anions_around": 6.0, "median_bond_angstrom": 2.428}, "Sc": {"anions_around": 5.457, "median_bond_angstrom": 2.102}}, "largest_force_left_ev_angstrom": 0.056, "structure_from_learned_potential": {"lattice_angstrom": [[11.487, 0.0, 0.0], [0.0, 11.487, 0.0], [0.0, 0.0, 11.487]], "sites_fractional": [["Nd", 0.9119, 0.3061, 0.9567], ["O", 0.8369, 0.6427, 0.0476], ["O", 0.7331, 0.3962, 0.9617], ["Nd", 0.3176, 0.9074, 0.3785], ["Sc", 0.7831, 0.8009, 0.1015], ["O", 0.2308, 0.5813, 0.4668], ["O", 0.1959, 0.9513, 0.5682], ["Sc", 0.079, 0.3879, 0.7567], ["O", 0.9034, 0.7858, 0.2347], ["O", 0.4132, 0.8233, 0.8994], ["O", 0.1018, 0.2849, 0.2893], ["O", 0.3909, 0.0802, 0.298], ["O", 0.6423, 0.4678, 0.1652], ["O", 0.3268, 0.1286, 0.731], ["Sc", 0.2438, 0.7703, 0.9407], ["Nd", 0.0449, 0.6931, 0.3851], ["Sc", 0.6776, 0.2944, 0.1231], ["O", 0.7504, 0.6382, 0.8363], ["Nd", 0.0468, 0.0263, 0.4387], ["Sc", 0.4484, 0.2355, 0.3569], ["O", 0.6865, 0.346, 0.4565], ["Nd", 0.7125, 0.5214, 0.3603], ["Sc", 0.1033, 0.8604, 0.6858], ["Sc", 0.7159, 0.8107, 0.7971], ["O", 0.4318, 0.3625, 0.77], ["O", 0.2079, 0.5061, 0.7958], ["O", 0.2279, 0.7624, 0.7614], ["Sc", 0.4331, 0.1648, 0.1144], ["N", 0.9261, 0.796, 0.7841], ["O", 0.3745, 0.6126, 0.6682], ["O", 0.8082, 0.5794, 0.5911], ["O", 0.5333, 0.5153, 0.9195], ["Sc", 0.5675, 0.0084, 0.2557], ["Sc", 0.1606, 0.0512, 0.9859], ["O", 0.1305, 0.1942, 0.5405], ["Sc", 0.3817, 0.5222, 0.8256], ["O", 0.666, 0.3977, 0.7054], ["N", 0.7668, 0.16, 0.0152], ["O", 0.5773, 0.7324, 0.7098], ["Sc", 0.1931, 0.6022, 0.6427], ["Nd", 0.4334, 0.4754, 0.116], ["O", 0.9255, 0.3014, 0.7572], ["Nd", 0.8759, 0.0874, 0.1635], ["Sc", 0.3187, 0.2519, 0.8686], ["Sc", 0.9274, 0.6521, 0.9018], ["Sc", 0.5148, 0.8499, 0.0391], ["O", 0.7459, 0.8473, 0.6194], ["Sc", 0.6577, 0.0598, 0.9298], ["N", 0.1331, 0.8594, 0.304], ["O", 0.9268, 0.509, 0.3557], ["Sc", 0.5885, 0.8367, 0.5297], ["Sc", 0.9757, 0.3919, 0.24], ["Sc", 0.5911, 0.3385, 0.8616], ["O", 0.9314, 0.9127, 0.0353], ["Sc", 0.4103, 0.5795, 0.4712], ["O", 0.3117, 0.615, 0.9864], ["O", 0.4458, 0.7587, 0.4463], ["O", 0.0634, 0.7106, 0.5944], ["O", 0.5303, 0.0253, 0.0617], ["O", 0.5708, 0.1585, 0.8102], ["O", 0.9249, 0.8392, 0.4708], ["O", 0.3498, 0.306, 0.2176], ["O", 0.0488, 0.16, 0.0652], ["O", 0.8559, 0.0602, 0.3743], ["N", 0.5966, 0.192, 0.2625], ["O", 0.5713, 0.5371, 0.5357], ["O", 0.3984, 0.3843, 0.4676], ["O", 0.776, 0.1694, 0.5816], ["O", 0.7216, 0.9333, 0.2001], ["Sc", 0.1911, 0.2805, 0.1211], ["O", 0.6105, 0.7092, 0.1131], ["Sc", 0.8855, 0.7346, 0.6122], ["Sc", 0.8159, 0.0139, 0.6297], ["Sc", 0.6905, 0.1548, 0.4297], ["O", 0.0684, 0.4172, 0.0948], ["O", 0.7764, 0.9971, 0.799], ["Sc", 0.663, 0.5746, 0.6888], ["Sc", 0.411, 0.7889, 0.7272], ["O", 0.1965, 0.8959, 0.0522], ["O", 0.9859, 0.0131, 0.6456], ["O", 0.0801, 0.451, 0.5998], ["O", 0.1109, 0.984, 0.8283], ["O", 0.5186, 0.2903, 0.0249], ["O", 0.085, 0.6912, 0.006], ["O", 0.5197, 0.19, 0.5244], ["Sc", 0.0573, 0.8251, 0.1369], ["Sc", 0.6864, 0.5601, 0.0081], ["O", 0.8442, 0.3, 0.1925], ["O", 0.6831, 0.7324, 0.3844], ["Sc", 0.4811, 0.0978, 0.6719], ["N", 0.29, 0.157, 0.0186], ["Sc", 0.9358, 0.9516, 0.862], ["O", 0.1507, 0.2403, 0.8165], ["Sc", 0.1537, 0.5215, 0.9766], ["Sc", 0.5456, 0.3634, 0.5735], ["Sc", 0.1588, 0.1111, 0.6893], ["Nd", 0.1928, 0.3632, 0.4526], ["N", 0.6326, 0.9746, 0.4246], ["O", 0.465, 0.5734, 0.3001], ["O", 0.9996, 0.4961, 0.8782], ["O", 0.673, 0.8709, 0.9564], ["Nd", 0.8499, 0.3599, 0.592], ["O", 0.2762, 0.3889, 0.9916], ["O", 0.4726, 0.9274, 0.638], ["Sc", 0.7883, 0.8818, 0.3608], ["Sc", 0.539, 0.7268, 0.2813], ["O", 0.4552, 0.8606, 0.2145]]}, "structure_after_r2scan": {"lattice_angstrom": [[11.679, -0.232, 0.106], [-0.232, 11.61, -0.079], [0.106, -0.079, 11.14]], "sites_fractional": [["Nd", 0.9009, 0.3161, 0.9681], ["O", 0.8354, 0.6526, 0.0477], ["O", 0.7292, 0.4022, 0.9699], ["Nd", 0.3248, 0.8956, 0.3785], ["Sc", 0.7852, 0.8142, 0.0939], ["O", 0.2271, 0.5722, 0.4801], ["O", 0.2012, 0.9282, 0.5673], ["Sc", 0.0672, 0.3764, 0.7493], ["O", 0.9008, 0.8064, 0.2281], ["O", 0.4163, 0.82, 0.9064], ["O", 0.1049, 0.3129, 0.2884], ["O", 0.3901, 0.0699, 0.2969], ["O", 0.6384, 0.4753, 0.18], ["O", 0.3347, 0.1192, 0.731], ["Sc", 0.2495, 0.7695, 0.9502], ["Nd", 0.0631, 0.6757, 0.3971], ["Sc", 0.6741, 0.2981, 0.1373], ["O", 0.7497, 0.6458, 0.8321], ["Nd", 0.0608, 0.993, 0.4296], ["Sc", 0.4344, 0.2282, 0.3618], ["O", 0.6848, 0.3572, 0.4647], ["Nd", 0.7218, 0.5322, 0.3727], ["Sc", 0.1037, 0.8523, 0.6942], ["Sc", 0.7247, 0.8198, 0.7897], ["O", 0.433, 0.3614, 0.7668], ["O", 0.2039, 0.494, 0.7867], ["O", 0.2304, 0.7621, 0.7669], ["Sc", 0.4243, 0.1567, 0.1121], ["N", 0.9244, 0.8039, 0.7848], ["O", 0.3785, 0.613, 0.6807], ["O", 0.7987, 0.5805, 0.5816], ["O", 0.529, 0.5132, 0.9293], ["Sc", 0.5717, 0.0117, 0.2595], ["Sc", 0.15, 0.0477, 0.9911], ["O", 0.1706, 0.1598, 0.5059], ["Sc", 0.3769, 0.515, 0.8368], ["O", 0.6595, 0.409, 0.7122], ["N", 0.7637, 0.1661, 0.0259], ["O", 0.5839, 0.7422, 0.7062], ["Sc", 0.2023, 0.6104, 0.6574], ["Nd", 0.4311, 0.4625, 0.1205], ["O", 0.9181, 0.2885, 0.772], ["Nd", 0.8763, 0.0925, 0.1688], ["Sc", 0.3122, 0.2493, 0.8569], ["Sc", 0.9247, 0.6536, 0.8968], ["Sc", 0.5239, 0.8531, 0.0392], ["O", 0.7576, 0.851, 0.6013], ["Sc", 0.6638, 0.0659, 0.9265], ["N", 0.1449, 0.8383, 0.3015], ["O", 0.9241, 0.5325, 0.3415], ["Sc", 0.5929, 0.8421, 0.5282], ["Sc", 0.9735, 0.4012, 0.2428], ["Sc", 0.5877, 0.3416, 0.8691], ["O", 0.9411, 0.9327, 0.031], ["Sc", 0.4056, 0.5752, 0.4704], ["O", 0.3055, 0.6113, 0.9864], ["O", 0.4463, 0.7555, 0.451], ["O", 0.0608, 0.6948, 0.6092], ["O", 0.5315, 0.0276, 0.0593], ["O", 0.5771, 0.1656, 0.8122], ["O", 0.9397, 0.8168, 0.4639], ["O", 0.3445, 0.2971, 0.2196], ["O", 0.0454, 0.1673, 0.0694], ["O", 0.8789, 0.0379, 0.3831], ["N", 0.5867, 0.1959, 0.2705], ["O", 0.5637, 0.5406, 0.5342], ["O", 0.3922, 0.3827, 0.4716], ["O", 0.7841, 0.1791, 0.5732], ["O", 0.724, 0.9403, 0.201], ["Sc", 0.1865, 0.2845, 0.1166], ["O", 0.6145, 0.7148, 0.1079], ["Sc", 0.8864, 0.7318, 0.6091], ["Sc", 0.8252, 0.0231, 0.6053], ["Sc", 0.6744, 0.1746, 0.4386], ["O", 0.0582, 0.4161, 0.0846], ["O", 0.7798, 0.0046, 0.7849], ["Sc", 0.6566, 0.5822, 0.6886], ["Sc", 0.4181, 0.7876, 0.7302], ["O", 0.1938, 0.8979, 0.053], ["O", 0.992, 0.0094, 0.6371], ["O", 0.0431, 0.4105, 0.5825], ["O", 0.1133, 0.988, 0.8237], ["O", 0.518, 0.2904, 0.0356], ["O", 0.0839, 0.6894, 0.0036], ["O", 0.5178, 0.1974, 0.529], ["Sc", 0.054, 0.8207, 0.1353], ["Sc", 0.6836, 0.5656, 0.0174], ["O", 0.8409, 0.3012, 0.2105], ["O", 0.6775, 0.7343, 0.3809], ["Sc", 0.4887, 0.0951, 0.6748], ["N", 0.2819, 0.1577, 0.0139], ["Sc", 0.9363, 0.9672, 0.849], ["O", 0.1585, 0.2404, 0.7819], ["Sc", 0.1458, 0.5226, 0.9702], ["Sc", 0.5346, 0.3707, 0.5803], ["Sc", 0.1739, 0.098, 0.6718], ["Nd", 0.1907, 0.3495, 0.4605], ["N", 0.6374, 0.9875, 0.4322], ["O", 0.4386, 0.577, 0.2913], ["O", 0.9935, 0.4993, 0.8675], ["O", 0.6801, 0.881, 0.9525], ["Nd", 0.8356, 0.3665, 0.61], ["O", 0.2737, 0.3908, 0.9854], ["O", 0.4772, 0.9272, 0.6424], ["Sc", 0.7979, 0.8769, 0.3616], ["Sc", 0.5364, 0.7195, 0.2778], ["O", 0.4645, 0.8582, 0.2181]]}, "run_times": ["r²SCAN and HSE06 on the channel's crystal in our DFT code (8 atoms): 8 s on 16 vCPUs (Intel Xeon).", "melt, quench and vibrations of the glass with PET-MAD, 6 runs (107 atoms): 1,344 to 2,649 s each on 4 vCPUs (AMD EPYC, Intel Xeon).", "r²SCAN relaxation of the glass in our DFT code, 6 runs (107 atoms): 160 to 1,058 s each on 16 vCPUs (AMD EPYC, Intel Xeon).", "levels of the glass in our DFT code, once with HSE06 and twice with dielectric-dependent PBE0, 6 runs (107 atoms): 272 to 706 s each on 16 vCPUs (AMD EPYC, Intel Xeon).", "melt and quench of the insulator on the channel with PET-MAD, 10 runs (279 atoms): 768 to 2,705 s each on 16 vCPUs (AMD EPYC, Intel Xeon).", "r²SCAN relaxation of the stack in our DFT code, 10 runs (375 atoms): 224 to 622 s each on 16 vCPUs (AMD EPYC, Intel Xeon)."]}